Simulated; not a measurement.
{"formula": "BaMgZn2F8", "space_group": "P-1", "property": "orbital make-up of the electronic states", "method": {"name": "r²SCAN, with Löwdin's projections of the states", "program": "our DFT code", "known_error": "In our tests on 61 crystals, our DFT code and VASP agreed within 0.05 eV on a centre and 1 point on a share nine times in ten, but another choice of orbitals often changes a share by 10 to 60% of itself, and typically moves a centre by 0.1 eV, or by 0.3 for an early metal's d and 0.7 for a metal's p."}, "notes": ["Our DFT code projects the states on free atoms' orbitals, made orthogonal by Löwdin's method, and our own script averages over energy, so counts and shares are approximate.", "A shell's centre is the mean energy of the middle 80% of its filled states, over all its element's atoms, and its marks are the means around their 10% and 90% points. Its count includes its share of the bonds, so a formally empty shell has one too.", "What a shell has below the lowest energy that is counted, as in the 2s bands of N, O and F, is left out, so its count can be short.", "In our tests against measurement (in arXiv:1505.05245 and arXiv:2007.11150), r²SCAN put the d states of Zn and Cd 1.6 to 3.2 eV too high.", "Energies are from the valence-band top, and states are counted down to −12 eV, or −17 for Ba 5p and Zn 3d. A shell may have gaps between its marks, so its centre is a mean and needn't be a level. Weight in a distant band can pull a mark far out, and the centre too.", "The shares of the highest filled and the lowest empty state are means over any states that are degenerate with them. Those within 0.3 eV can differ, since a flatter band nearby can outweigh that state.", "The empty d shell of Ba is projected on for the shares, and not for the counts.", "The d shell of Ba is wide enough to take in part of the neighbours' states, so its weight in the filled states can be too high.", "These states are calculated without spin–orbit coupling, which would split Ba 5p.", "The remaining notes are on the crystal's structure and ground state.", "The gap of a halide in r²SCAN is typically 25 to 35% too narrow, by our tests."], "caution": "Some of these results are doubtful; see the notes after them.", "structure": {"cell": {"a": 4.52, "b": 4.879, "c": 7.727, "alpha": 94.3, "beta": 92.53, "gamma": 93.65}, "sites": [["Ba", "1a", 0, 0, 0], ["Mg", "1b", 0, 0, 0.5], ["Zn", "2i", 0.4742, 0.5419, 0.6881], ["F", "2i", 0.1463, 0.2304, 0.3188], ["F", "2i", 0.1914, 0.2309, 0.7086], ["F", "2i", 0.3257, 0.7304, 0.4844], ["F", "2i", 0.4443, 0.7246, 0.9149]], "relaxed_in": "r²SCAN", "starting_structure": "a calculated one from the Alexandria database"}, "values": {"filled_shells": {"Ba 5p": {"electrons_per_atom": 5.9, "centre_eV": -9.26, "lower_mark_eV": -9.4, "upper_mark_eV": -8.0}, "Zn 3d": {"electrons_per_atom": 9.9, "centre_eV": -3.06, "lower_mark_eV": -4.4, "upper_mark_eV": -0.9}, "F 2p": {"electrons_per_atom": 5.8, "centre_eV": -2.28, "lower_mark_eV": -4.3, "upper_mark_eV": -0.9}}, "shares_within_0.3_eV_of_the_valence_band_top_percent": {"F 2p": 62, "Zn 3d": 36, "the rest": 1}, "shares_within_0.3_eV_of_the_conduction_band_bottom_percent": {"F 2p": 6, "Ba 5d": 4, "the rest": 90}, "shares_of_the_highest_filled_state_percent": {"F 2p": 65, "Zn 3d": 34, "the rest": 1}, "shares_of_the_lowest_empty_state_percent": {"F 2p": 4, "Ba 5d": 3, "the rest": 92}}, "ground_state": {"method": "r²SCAN", "program": "our DFT code", "energy_above_hull_meV_per_atom": 97, "magnetic_order": "none"}, "notes_on_the_results": {"notes": ["The highest energy at which Ba 5p holds most of the states is −9.07 eV, and the next band begins 3.90 eV above that.", "The rest of the states lies in shells that aren't named, such as most elements' outer s, or in no orbital, as between the atoms. At the conduction-band bottom it is so large that the named shells are a poor description. Most metals' empty p shells aren't projected on, so their neighbours' counts and shares take in part of that weight."]}, "run_times": {"this_property": ["Our DFT code, r²SCAN single point with density of states, 2 runs (12 atoms, 120 k-points, 1,152-point k-mesh for the density of states): 33 s each on 16 vCPUs (AMD EPYC).", "Of these, the runs added for the analysis of the shells (methods run: r²SCAN) used 8.8 vCPU-minutes.", "Of these, the runs added for the analysis of the band edges (methods run: r²SCAN) used 8.8 vCPU-minutes.", "A calculation may also rest on runs that weren't added for it."]}}